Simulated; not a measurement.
{"formula": "BaCu2SnS4", "space_group": "P3_121", "property": "point defect", "of": {"defect": "Sn on Cu's site"}, "method": {"name": "r²SCAN supercell at one k-point, searched from several starting structures in PBEsol, corrected for its size, and set against HSE06's band edges", "program": "VASP 6.6.1, with our DFT code for the band edges and the permittivity, and pydefect 0.10.1 for the correction"}, "notes": ["Charges from +3 to −3 were calculated, in a supercell of 72 atoms whose images lie 11.1 Å apart. There, at one mean-value k-point, away from Γ, VASP relaxed 32 defect structures with PBEsol, and then, with r²SCAN, the best at each charge that the defect held. A relaxation stops, often at its first step in the second functional, once it is predicted to gain under 4 meV more in the first or 8 meV in the second, and that gain is counted. One that runs out of steps may have up to 50 meV left. The size correction (after Kumagai and Oba) uses a static permittivity of 11.2 to 11.8 by axis.", "The band edges are HSE06's, by our DFT code, 1.6 eV apart. Aligned by the mean electrostatic potential, HSE06's valence-band top lies 0.64 eV below r²SCAN's, and its conduction-band bottom 0.19 eV above r²SCAN's, whose gap is 0.77 eV with the supercell's settings. These values leave out spin–orbit coupling, which narrows the ground state's gap by 0.02 eV. Unless it is said below, a deep level stays put while those edges move, so its depth changes by that edge's shift.", "Only the nearest neighbours are listed, so longer bonds may be left out.", "The remaining notes are on the crystal's structure and ground state.", "r²SCAN puts Cu's and Ag's filled d levels too high, so such a compound's gap is typically 0.6 to 1.1 eV too narrow, and can close."], "caution": "Some of these results are doubtful; see the notes after them.", "structure": {"cell": {"a": 6.389, "c": 15.718}, "sites": [["Ba", "3a", 0.4261, 0, "1/3"], ["Cu", "6c", 0.0635, 0.4321, 0.4214], ["Sn", "3b", 0.2945, 0, "5/6"], ["S", "6c", 0.0601, 0.5582, 0.0469], ["S", "6c", 0.1124, 0.7653, 0.502]], "relaxed_in": "r²SCAN", "starting_structure": "a calculated one from the Materials Project"}, "values": {"stable_charges": null, "transition_levels": null, "formation_energy_with_fermi_level_at_valence_band_top_eV": null, "formation_energy_with_fermi_level_in_mid_gap_eV": null}, "ground_state": {"method": "r²SCAN", "program": "our DFT code", "energy_above_hull_meV_per_atom": 0, "magnetic_order": "none"}, "notes_on_the_results": {"notes": ["The defect's levels aren't settled, since at a charge of −1 and −2 the whole cell rearranged. Started from the same rearrangement, the perfect supercell gains nothing that matters in PBEsol, so the rearrangement is the defect's own, and reaches too far for this cell.", "The study goes on without counting those runs of the defect, so none of the numbers below is settled. That leaves no calculated state at a charge of −1 and −2, though one there may be stable. It may lie far lower, so any formation energy below may be far too high, and any charge beyond those that were calculated is a guess. As the Fermi level rises through the gap, the defect's charge goes from +1 to −3. (+1/−3) isn't settled: at a charge of −1, a state that holds its hole may be missing. The charge of +1 may not be stable at all, since the state at a charge of −2 may lie lower.", "At a charge of +1, it has 3 S at 2.57 to 2.64 Å, where Cu had 4 S at 2.31 to 2.37 Å (of which 1 S is now 3.91 Å away), and lies 1.6 Å off the site. At a charge of −3, it has 3 S at 2.54 to 2.71 Å, where Cu had 4 S at 2.31 to 2.37 Å (of which 1 S is now 3.94 Å away), and lies 1.4 Å off the site, and 2 S atoms have moved 1.0 to 1.2 Å off their sites.", "Formation energy, not settled: 1.07 eV with the Fermi level in mid-gap (0.27 eV at the valence-band top and 1.57 eV at the conduction-band bottom), under the conditions of growth that favour the defect most, with chemical potentials, counted from the elements at 0 K, of −0.14 eV for Sn and 0.00 eV for Cu, in equilibrium with solid SnS from the Materials Project and solid BaSn₂S₃ from the Materials Project. Under the conditions that favour it least, it costs 0.81 eV more.", "At a charge of −1 and −3 at least one starting structure didn't settle, or rearranged the whole cell, and is left out.", "These further numbers aren't settled. States at a charge of −1 and −2 aren't counted, since the whole cell rearranged. If they are counted, then by r²SCAN's own states, at +3, +1, 0, −1, −2 and −3, (+1/−1) lies 0.24 eV below the conduction-band bottom, the metastable (−2/−3) lies 0.17 eV below the conduction-band bottom, (−1/−2) lies 0.34 eV inside the conduction band and the uncounted state at a charge of −2 misses being stable by 0.34 eV. At a charge of 0 the search for a trapped electron found one that is bound by 0.08 eV, but only 19% of it lies on its leading atom. The distortion that traps the electron costs 0.53 eV, so that its light would peak at 0.99 eV."], "on_the_method": {"known_error": "This sort of defect wasn't checked systematically, but donors' levels deeper than 0.1 eV were 0.4 eV from measured ones on average, and anion vacancies' 0.6 eV; formation energies were 0.5 eV off for Schottky and Frenkel pairs, nearly all in halides, and a like calculation of neutral oxygen vacancies was 0.8 eV off."}}, "run_times": {"this_property": ["Our DFT code, HSE06 single point with band energies (24 atoms, 36 k-points, bands at 1 k-point): 5.0 min on 16 vCPUs (AMD EPYC).", "Our DFT code, r²SCAN single point with band energies (24 atoms, 50 k-points, bands at 4 k-points): 34 s on 4 vCPUs (AMD EPYC).", "Our DFT code, r²SCAN DFPT Γ-point phonons, permittivity and Born charges with their ground state (24 atoms, 72 k-points, further k-points of its own for the field's response): 6.9 min on 16 vCPUs (Intel Xeon 6975P-C).", "pydefect, finite-size charge corrections, 37 runs: 2 to 3 s each on 4 vCPUs, summing to 90 s.", "Its runs, timed or not, include those on the perfect crystal, and any on an element, but not those behind its hull of competing phases."]}}